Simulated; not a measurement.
{"formula": "BaCaO2", "space_group": "Pnma", "property": "Seebeck coefficient against doping and temperature", "of": {"carriers": "holes"}, "method": {"name": "Boltzmann equation at a constant relaxation time, on HSE06's bands with spin–orbit coupling, as our own script fitted them to its levels and r²SCAN's", "program": "The DFT code and BoltzTraP2 26.3.1", "known_error": "In our only tests with gaps over 1 eV in r²SCAN, on three oxides and TiCoSb, whose gaps reach 2.2 eV, it fell short of all 14 measured coefficients, typically by a third."}, "notes": ["BoltzTraP2 interpolated the bands from 81 k-points that symmetry leaves distinct, and misses further points near the edges by about 3 meV.", "Each mass is that of one parabolic band with as many holes and the same conductivity or Seebeck coefficient.", "While one sign of carrier conducts, the coefficient depends on how the relaxation time changes with energy, and not on its length. The second set of values has scattering in proportion to the density of states, which in doped crystals missed measurements by more, nearly always falling short, and sometimes had the wrong sign.", "The highest power factor is sought among the dopings of 10¹⁷ to 10²¹ per cm³ that give the coefficient the carriers' own sign, and leave the Fermi level within 0.5 eV of the gap.", "Doping only moves the Fermi level in the static crystal's bands, which is crude at 10²¹ per cm³. Phonon drag and polarons are left out, and whether the crystal can be so doped or so heated isn't calculated.", "The remaining notes are on the crystal's structure and ground state.", "The gap in r²SCAN is typically 20 to 30% too narrow, by our tests."], "caution": "Some of these results are doubtful; see the notes after them.", "structure": {"cell": {"a": 6.256, "b": 3.713, "c": 12.127}, "sites": [["Ba", "4c", 0.0896, 0.25, 0.1421], ["Ca", "4c", 0.413, 0.25, 0.8926], ["O", "4c", 0.1561, 0.25, 0.752], ["O", "4c", 0.2158, 0.25, 0.4817]], "relaxed_in": "r²SCAN", "starting_structure": "a calculated one from the Materials Project"}, "values": {"net_doping_per_cm3": [1e+18, 1e+19, 1e+20, 1e+21], "seebeck_coefficient_microvolt_per_K": {"300 K": [584, 387, 202, 69], "600 K": [688, 490, 296, 126], "900 K": [746, 547, 351, 166]}, "seebeck_coefficient_with_scattering_by_density_of_states_microvolt_per_K": {"300 K": [513, 317, 136, 26], "600 K": [614, 416, 223, 61], "900 K": [674, 476, 280, 99]}, "seebeck_coefficient_by_axis_microvolt_per_K": {"a": {"300 K": [590, 393, 207, 75], "600 K": [697, 499, 305, 134], "900 K": [753, 555, 358, 172]}, "b": {"300 K": [574, 377, 190, 42], "600 K": [658, 459, 264, 80], "900 K": [707, 509, 312, 124]}, "c": {"300 K": [549, 351, 162, 50], "600 K": [650, 453, 260, 117], "900 K": [738, 540, 346, 186]}}, "conductivity_over_relaxation_time_1e18_per_ohm_m_s": {"300 K": [0.019, 0.19, 1.8, 13], "600 K": [0.015, 0.14, 1.4, 12], "900 K": [0.011, 0.11, 1.1, 9.4]}, "conductivity_over_relaxation_time_by_axis_1e18_per_ohm_m_s": {"a": {"300 K": [0.041, 0.41, 3.9, 32], "600 K": [0.034, 0.34, 3.3, 29], "900 K": [0.027, 0.27, 2.7, 24]}, "b": {"300 K": [0.012, 0.11, 1.1, 6.5], "600 K": [0.0077, 0.077, 0.73, 4.9], "900 K": [0.0051, 0.05, 0.49, 3.5]}, "c": {"300 K": [0.0034, 0.033, 0.29, 1.2], "600 K": [0.0019, 0.019, 0.18, 1.1], "900 K": [0.0013, 0.013, 0.13, 1.0]}}, "fermi_level_below_the_valence_band_top_eV": {"300 K": [-0.11, -0.05, 0.02, 0.14], "600 K": [-0.29, -0.17, -0.04, 0.12], "900 K": [-0.49, -0.31, -0.13, 0.07]}, "conductivity_mass_in_electron_masses": {"300 K": [1.5, 1.5, 1.6, 2.1], "600 K": [1.9, 1.9, 2.0, 2.5], "900 K": [2.5, 2.5, 2.6, 3.0]}, "seebeck_mass_in_electron_masses": {"300 K": [2.0, 2.0, 2.1, 2.4], "600 K": [2.3, 2.3, 2.3, 2.4], "900 K": [2.3, 2.4, 2.4, 2.4]}, "highest_power_factor_over_relaxation_time_1e10_W_per_m_K2_s": {"300 K": 8.1, "600 K": 19, "900 K": 26}, "doping_at_that_power_factor_per_cm3": {"300 K": 3e+20, "600 K": 6e+20, "900 K": 9e+20}, "seebeck_coefficient_at_that_power_factor_microvolt_per_K": {"300 K": 132, "600 K": 156, "900 K": 175}, "gap_of_these_bands_eV": 4.26}, "ground_state": {"method": "r²SCAN", "program": "dft", "energy_above_hull_meV_per_atom": 59, "magnetic_order": "none"}, "notes_on_the_results": {"notes": ["The bands are r²SCAN's, corrected by a fit to HSE06's own levels at 38 k-points. Near the edges the fit misses a point that is left out of it by about 2 meV, on average.", "The bands have a gap of 4.26 eV, against a gap of 3.30 eV in r²SCAN with spin–orbit coupling.", "Within 0.3 eV of their top, the valence bands have maxima at Γ (one valley), at the zone-boundary point k = (0, 0, 0.5) (one valley, 0.04 eV lower) and at the zone-boundary point k = (0, 0.5, 0) (one valley, 0.24 eV lower). Here k is in the reciprocal axes of the conventional cell. Valleys with a barrier of under 15 meV between them count as one.", "The values without an axis are for grains of all orientations side by side. It can conduct under 5% as well along c as it does at best, so the coefficient there is of little use."]}, "run_times": {"this_property": ["r²SCAN+SOC single point with band energies, 3 runs (16 atoms, 30 k-points): from 6 s (bands at 8 k-points) to 37 s (bands at 73 k-points) on 16 vCPUs (AMD EPYC), summing to 63 s.", "Gaussian-process model of a hybrid's correction to the bands, 3 runs: 1 to 2 s each on 4 vCPUs (AMD EPYC), summing to 4 s.", "HSE06+SOC single point with band energies, 2 runs (16 atoms, 18 k-points, light settings): 86 s (bands at 12 k-points) and 1.9 min (bands at 18 k-points) on 16 vCPUs (AMD EPYC).", "BoltzTraP2, band interpolation and Boltzmann transport (16 atoms, 18 bands, 81 irreducible k-points): 5 s on 4 vCPUs (AMD EPYC).", "BoltzTraP2, band interpolation and search for valleys (16 atoms, 18 bands, 81 irreducible k-points): 2 s on 4 vCPUs (AMD EPYC).", "Together these used 70 vCPU-minutes."]}}